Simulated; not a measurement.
{"material": "amorphous SiO₂/largely crystalline HfO₂ with an oxide layer of 75% La and 25% Hg", "family": "dipole layers between amorphous silica and largely crystalline hafnia", "design": {"dopant": "La", "codopant": "Hg", "share": 25}, "added_cations_1e14_per_cm2": {"Hg": 1.81, "La": 5.44}, "method": "Learned potentials made this structure. NEP89 quenched the two films, and PET-MAD relaxed them, and then, with every mass set to 25 u, melted the middle of the stack at 5000 K, held it at 3200 K for 4.5 ps, cooled it to 1400 K in 9 ps and then to 100 K, and relaxed it. r²SCAN at 500 eV (PAW, Γ point, dipole correction) then relaxed it for up to 12 steps, towards 0.12 eV/Å. Atoms tagged 0 stayed where the potentials put them, and those tagged 2 moved as one body. The undoped stacks' and crystalline oxides' values were calculated beforehand in the DFT code, with the same PAW files. A threshold shift is the vacuum step of a blank, which is the same stack with a layer of HfO₂, less this stack's.", "check_against_measurements": "This method missed its check: for six elements, differences between mean shifts were 0.32 V off, where 0.25 was allowed and predicting no change gives 0.44. That supports a large change's direction, and not its size. The other quantities are unchecked. No measured shift was compared for Hg.", "limits": "There is no silicon channel, gate metal or fixed charge, and the layer was put at the interface by hand. The potentials have no explicit long-range electrostatics. PET-MAD's energies favour large dipoles more than r²SCAN's do, so it probably exaggerates differences between layers. The slab's free faces can set its gap. The melt's height is fixed by an assumed volume for each oxide, which the added thickness mostly repeats.", "note": "This is one small glass. Its step scatters from glass to glass by 0.6 to 1.2 V, depending on the layer, so only the mean of many is a prediction. A state's shares are as the DFT code divides it among the atoms, and another division would give other shares.", "zero_of_the_shifts": "The blank only adds HfO₂ to HfO₂, which should shift nothing, yet its vacuum step lies 0.26 ± 0.05 V from that of the stack with no layer, for an unknown cause. So the zero of these shifts is unsure by about that much, and those from the blank were mostly more negative than the measured ones.", "threshold_shift_of_all_cells_V": {"mean": -0.756, "standard_error": 0.068, "cells": 102, "mean_from_the_stack_with_no_layer": -0.483}, "r2SCAN": {"vacuum_step_hafnia_less_silica_eV": -0.923, "slab_gap_eV": 2.829, "highest_filled_state_shares": {"O": 0.94, "Si": 0.0, "Hf": 0.05, "La": 0.0, "Hg": 0.0}, "lowest_empty_state_shares": {"O": 0.52, "Si": 0.04, "Hf": 0.04, "La": 0.02, "Hg": 0.38}, "threshold_shift_V": -0.372, "largest_force_left_eV_per_angstrom": 0.094, "dopants": {"Hg": {"effective_coordination_number": 2.05, "oxygen_bond_angstrom": 2.036, "share_of_its_oxygens_on_Si": 0.75, "share_of_its_oxygens_on_Hf": 0.5}, "La": {"effective_coordination_number": 4.9, "oxygen_bond_angstrom": 2.37, "share_of_its_oxygens_on_Si": 0.54, "share_of_its_oxygens_on_Hf": 0.62}}, "Si_O_Si_bridges": 40, "oxygens_on_one_Si": 16, "O_O_bonds": 0}, "structure_from_the_learned_potentials": {"cell_angstrom": [10.5, 10.5, 29.0], "elements": "O O Si O O O O Si O O O Si O O O Si O Si Si O O O O O O O Si O Si Si O O O Si O O Si O Si O Si O O O O Si O O Si O Si O O O O Si O O Si O O Si Si O O Si Si O Si Si O O O O Hf O O O O O O O O O Hf Hf O Hf Hf O O Hf O Hf O O O Hf O Hf Hf O O O O O O Hf Hf O O O Hf Hf O O Hf O Hf O O Hf O O O Hf O O O O Hf Hf O Hf O O O Hf O O O O Hf Hf O La Hg O O O La La O O O La La O La O Hg O O", "tags": "1000100110000110010010110010011010101111100110011111001110000100111100112212111222122212111221121121212122212211121212112222122111122211211121211111111111111111111", "positions_angstrom": [[6.379, 8.984, 9.721], [10.329, 9.98, 5.25], [3.38, 1.358, 5.953], [6.757, 5.049, 8.147], [0.687, 9.423, 9.826], [6.169, 8.656, 5.45], [4.841, 9.188, 7.632], [3.534, 0.376, 11.089], [2.96, 6.292, 10.238], [3.032, 5.545, 5.025], [8.821, 7.913, 5.326], [7.364, 7.682, 5.993], [7.902, 3.769, 6.178], [8.142, 7.161, 10.059], [3.539, 1.768, 10.258], [0.332, 0.782, 6.068], [10.494, 8.426, 7.358], [4.349, 2.013, 8.87], [10.331, 9.633, 8.448], [9.469, 2.91, 8.174], [8.842, 4.69, 10.252], [4.723, 3.605, 8.774], [6.234, 5.173, 10.568], [5.547, 0.896, 8.945], [10.488, 4.592, 6.47], [1.016, 7.548, 5.059], [8.824, 3.144, 9.666], [3.54, 8.05, 5.687], [9.413, 3.357, 6.614], [1.052, 6.833, 12.916], [10.432, 6.82, 14.097], [0.295, 0.471, 7.672], [9.63, 2.219, 10.648], [10.304, 8.426, 5.728], [1.201, 8.319, 12.245], [1.853, 0.997, 5.633], [0.772, 9.647, 11.437], [9.944, 6.799, 19.376], [5.024, 9.813, 13.512], [6.304, 10.389, 14.242], [9.136, 7.184, 15.01], [9.912, 2.078, 5.746], [6.963, 6.157, 5.69], [7.185, 2.894, 9.573], [1.078, 4.834, 9.068], [3.625, 4.202, 5.791], [1.872, 6.428, 7.19], [2.03, 0.226, 11.672], [7.734, 8.36, 9.081], [3.887, 9.665, 10.042], [6.174, 4.137, 9.317], [3.72, 9.627, 14.405], [3.558, 1.579, 7.56], [3.666, 2.724, 5.102], [5.415, 8.295, 12.819], [5.189, 9.818, 9.048], [5.169, 5.279, 13.833], [4.324, 0.111, 5.486], [2.386, 6.914, 5.707], [5.187, 4.408, 6.159], [7.48, 7.823, 7.593], [7.793, 5.779, 10.85], [4.714, 9.126, 6.031], [2.556, 3.998, 7.015], [10.101, 10.408, 12.202], [1.735, 5.263, 10.517], [1.42, 2.928, 16.139], [2.255, 3.912, 11.346], [6.7, 4.818, 6.536], [1.29, 4.928, 7.426], [0.661, 5.883, 11.621], [8.794, 9.581, 8.972], [6.364, 5.633, 23.911], [1.113, 8.387, 22.15], [6.373, 3.402, 18.285], [1.105, 5.66, 21.959], [9.889, 9.672, 20.34], [6.342, 10.152, 20.23], [2.563, 6.896, 19.789], [4.617, 8.389, 22.138], [4.616, 0.414, 21.953], [6.364, 0.383, 23.906], [2.136, 1.837, 17.176], [2.861, 5.635, 23.904], [9.866, 9.507, 22.448], [8.112, 1.67, 23.543], [3.068, 4.454, 20.266], [8.112, 6.919, 23.54], [0.95, 0.517, 19.849], [2.369, 8.051, 16.589], [9.987, 0.931, 18.246], [4.613, 1.672, 23.537], [4.612, 3.138, 22.148], [4.458, 0.461, 19.816], [4.62, 4.584, 18.142], [9.863, 8.072, 23.975], [8.103, 5.914, 15.076], [8.303, 0.394, 19.829], [6.361, 8.075, 23.962], [9.709, 3.009, 18.735], [4.613, 6.924, 23.532], [9.43, 7.654, 16.516], [6.361, 2.824, 23.972], [7.743, 2.149, 19.064], [1.109, 3.135, 22.147], [9.86, 5.63, 23.911], [8.119, 8.384, 22.15], [9.897, 9.416, 17.418], [9.858, 4.254, 22.44], [9.86, 2.822, 23.968], [5.656, 7.295, 15.608], [9.722, 4.446, 20.374], [8.201, 5.847, 19.794], [2.86, 4.255, 22.44], [10.007, 1.859, 20.401], [2.867, 8.074, 23.961], [2.861, 8.421, 18.517], [9.867, 0.382, 23.919], [3.032, 3.237, 18.528], [1.071, 3.992, 18.747], [2.861, 2.824, 23.967], [2.866, 9.507, 22.436], [8.119, 0.408, 21.962], [4.614, 5.659, 21.955], [8.065, 9.699, 18.141], [1.112, 1.671, 23.539], [2.868, 0.383, 23.904], [6.574, 6.974, 19.45], [6.61, 3.01, 16.41], [4.387, 7.112, 18.112], [4.675, 5.858, 19.741], [6.363, 4.256, 22.442], [8.11, 3.131, 22.148], [1.11, 6.921, 23.539], [2.643, 1.68, 19.817], [9.086, 2.29, 13.704], [8.111, 5.658, 21.958], [0.986, 5.644, 19.9], [6.322, 4.529, 20.234], [2.849, 9.669, 20.312], [1.109, 0.412, 21.958], [10.249, 10.155, 15.647], [6.37, 9.507, 22.437], [6.556, 6.777, 13.893], [4.874, 2.097, 18.745], [0.458, 2.308, 12.417], [4.08, 7.369, 11.517], [4.319, 9.819, 18.135], [8.233, 4.548, 18.202], [8.153, 8.211, 14.214], [8.396, 3.659, 15.358], [3.554, 6.22, 15.778], [1.516, 2.257, 14.667], [7.758, 6.042, 12.406], [2.449, 6.411, 13.582], [6.228, 8.413, 17.549], [8.546, 0.06, 13.969], [2.424, 4.186, 16.457], [2.155, 10.36, 15.758], [10.347, 3.163, 16.608], [3.826, 4.448, 12.578], [4.628, 0.322, 12.252], [1.234, 9.656, 18.234]]}, "structure_after_r2SCAN": {"cell_angstrom": [10.5, 10.5, 29.0], "elements": "O O Si O O O O Si O O O Si O O O Si O Si Si O O O O O O O Si O Si Si O O O Si O O Si O Si O Si O O O O Si O O Si O Si O O O O Si O O Si O O Si Si O O Si Si O Si Si O O O O Hf O O O O O O O O O Hf Hf O Hf Hf O O Hf O Hf O O O Hf O Hf Hf O O O O O O Hf Hf O O O Hf Hf O O Hf O Hf O O Hf O O O Hf O O O O Hf Hf O Hf O O O Hf O O O O Hf Hf O La Hg O O O La La O O O La La O La O Hg O O", "tags": "1000100110000110010010110010011010101111100110011111001110000100111100112212111222122212111221121121212122212211121212112222122111122211211121211111111111111111111", "positions_angstrom": [[6.383, 8.991, 9.717], [10.329, 9.98, 5.25], [3.38, 1.358, 5.953], [6.757, 5.049, 8.147], [0.705, 9.379, 9.8], [6.169, 8.656, 5.45], [4.841, 9.188, 7.632], [3.533, 0.364, 11.058], [2.971, 6.276, 10.182], [3.032, 5.545, 5.025], [8.821, 7.913, 5.326], [7.364, 7.682, 5.993], [7.902, 3.769, 6.178], [8.154, 7.168, 10.052], [3.528, 1.761, 10.241], [0.332, 0.782, 6.068], [10.494, 8.426, 7.358], [4.352, 2.014, 8.867], [10.331, 9.633, 8.448], [9.469, 2.91, 8.174], [8.83, 4.693, 10.221], [4.723, 3.605, 8.774], [6.228, 5.193, 10.551], [5.552, 0.899, 8.937], [10.488, 4.592, 6.47], [1.016, 7.548, 5.059], [8.808, 3.144, 9.656], [3.54, 8.05, 5.687], [9.413, 3.357, 6.614], [1.058, 6.775, 12.861], [10.403, 6.7, 13.999], [0.295, 0.471, 7.672], [9.609, 2.209, 10.626], [10.304, 8.426, 5.728], [1.203, 8.275, 12.221], [1.853, 0.997, 5.633], [0.789, 9.602, 11.41], [9.776, 6.594, 19.312], [5.0, 9.768, 13.427], [6.27, 10.302, 14.201], [9.138, 7.097, 14.937], [9.912, 2.078, 5.746], [6.963, 6.157, 5.69], [7.172, 2.894, 9.568], [1.073, 4.81, 9.05], [3.625, 4.202, 5.791], [1.872, 6.428, 7.19], [2.038, 0.185, 11.644], [7.737, 8.367, 9.08], [3.874, 9.659, 10.005], [6.17, 4.141, 9.317], [3.642, 9.545, 14.217], [3.558, 1.579, 7.56], [3.666, 2.724, 5.102], [5.438, 8.268, 12.722], [5.192, 9.821, 9.044], [5.184, 5.235, 13.774], [4.324, 0.111, 5.486], [2.386, 6.914, 5.707], [5.187, 4.408, 6.159], [7.48, 7.823, 7.593], [7.794, 5.782, 10.834], [4.714, 9.126, 6.031], [2.556, 3.998, 7.015], [10.1, 10.373, 12.129], [1.76, 5.241, 10.479], [1.315, 2.818, 16.04], [2.292, 3.895, 11.294], [6.7, 4.818, 6.536], [1.29, 4.928, 7.426], [0.667, 5.845, 11.557], [8.793, 9.59, 8.965], [6.22, 5.411, 23.796], [0.97, 8.165, 22.036], [6.242, 3.212, 18.168], [0.962, 5.437, 21.844], [9.753, 9.482, 20.206], [6.199, 9.944, 20.073], [2.39, 6.686, 19.645], [4.474, 8.167, 22.024], [4.472, 0.192, 21.839], [6.22, 0.161, 23.792], [2.026, 1.714, 17.064], [2.717, 5.412, 23.79], [9.722, 9.285, 22.333], [7.968, 1.448, 23.429], [2.943, 4.254, 20.167], [7.969, 6.697, 23.426], [0.815, 0.343, 19.754], [2.308, 7.915, 16.466], [9.904, 0.801, 18.132], [4.47, 1.45, 23.423], [4.468, 2.915, 22.034], [4.302, 0.286, 19.709], [4.497, 4.42, 18.03], [9.72, 7.85, 23.861], [8.059, 5.868, 15.032], [8.167, 0.218, 19.722], [6.218, 7.852, 23.848], [9.574, 2.826, 18.617], [4.47, 6.702, 23.418], [9.506, 7.524, 16.433], [6.218, 2.602, 23.857], [7.614, 1.955, 18.922], [0.966, 2.913, 22.033], [9.717, 5.408, 23.796], [7.976, 8.162, 22.036], [9.818, 9.323, 17.286], [9.715, 4.032, 22.326], [9.716, 2.6, 23.854], [5.606, 7.26, 15.555], [9.569, 4.226, 20.263], [8.056, 5.629, 19.7], [2.716, 4.033, 22.326], [9.848, 1.658, 20.303], [2.723, 7.851, 23.847], [2.722, 8.24, 18.414], [9.723, 0.159, 23.805], [2.912, 3.068, 18.442], [0.939, 3.792, 18.665], [2.717, 2.601, 23.853], [2.723, 9.284, 22.322], [7.975, 0.186, 21.848], [4.471, 5.437, 21.84], [7.974, 9.589, 17.979], [0.968, 1.448, 23.425], [2.724, 0.16, 23.79], [6.44, 6.778, 19.396], [6.462, 2.873, 16.286], [4.274, 6.962, 18.054], [4.551, 5.665, 19.644], [6.22, 4.033, 22.328], [7.966, 2.908, 22.033], [0.967, 6.699, 23.425], [2.512, 1.489, 19.712], [9.074, 2.249, 13.648], [7.967, 5.436, 21.844], [0.824, 5.448, 19.793], [6.187, 4.316, 20.122], [2.717, 9.463, 20.204], [0.965, 0.19, 21.844], [10.21, 10.069, 15.528], [6.226, 9.284, 22.322], [6.53, 6.766, 13.866], [4.746, 1.922, 18.654], [0.472, 2.291, 12.367], [4.102, 7.329, 11.457], [4.145, 9.683, 18.009], [8.093, 4.359, 18.073], [8.169, 8.164, 14.177], [8.259, 3.596, 15.28], [3.523, 6.083, 15.724], [1.474, 2.173, 14.563], [7.764, 6.024, 12.389], [2.446, 6.331, 13.524], [6.1, 8.327, 17.564], [8.526, 0.003, 13.855], [2.29, 4.09, 16.375], [2.135, 10.236, 15.679], [10.236, 3.033, 16.489], [3.86, 4.417, 12.513], [4.661, 0.327, 12.19], [1.137, 9.518, 18.112]]}, "run_times": ["melt and quench of 2 cells with the learned potential PET-MAD, 64 runs (163 atoms): 2,840 to 6,545 s each on 4 vCPUs (AMD EPYC, Intel Xeon).", "r²SCAN relaxation, 112 runs (163 atoms): 130 to 1,193 s each on 16 vCPUs (AMD EPYC, Intel Xeon).", "HSE06 single point, 4 runs (163 atoms): 837 to 1,008 s each on 16 vCPUs (Intel Xeon)."]}